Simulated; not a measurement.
{"material": "amorphous SiO₂/largely crystalline HfO₂ with an oxide layer of 50% Rb and 50% Ta", "family": "dipole layers between amorphous silica and largely crystalline hafnia", "design": {"dopant": "Rb", "codopant": "Ta", "share": 50}, "added_cations_1e14_per_cm2": {"Rb": 3.63, "Ta": 3.63}, "method": "Learned potentials made this structure. NEP89 quenched the two films, and PET-MAD relaxed them, and then, with every mass set to 25 u, melted the middle of the stack at 5000 K, held it at 3200 K for 4.5 ps, cooled it to 1400 K in 9 ps and then to 100 K, and relaxed it. r²SCAN at 500 eV (PAW, Γ point, dipole correction) then relaxed it for up to 12 steps, towards 0.12 eV/Å. Atoms tagged 0 stayed where the potentials put them, and those tagged 2 moved as one body. The undoped stacks' and crystalline oxides' values were calculated beforehand in the DFT code, with the same PAW files. A threshold shift is the vacuum step of a blank, which is the same stack with a layer of HfO₂, less this stack's.", "check_against_measurements": "This method missed its check: for six elements, differences between mean shifts were 0.32 V off, where 0.25 was allowed and predicting no change gives 0.44. That supports a large change's direction, and not its size. The other quantities are unchecked. No measured shift was compared for Rb.", "limits": "There is no silicon channel, gate metal or fixed charge, and the layer was put at the interface by hand. The potentials have no explicit long-range electrostatics. PET-MAD's energies favour large dipoles more than r²SCAN's do, so it probably exaggerates differences between layers. The slab's free faces can set its gap. The melt's height is fixed by an assumed volume for each oxide, which the added thickness mostly repeats.", "note": "This is one small glass. Its step scatters from glass to glass by 0.6 to 1.2 V, depending on the layer, so only the mean of many is a prediction. A state's shares are as the DFT code divides it among the atoms, and another division would give other shares.", "zero_of_the_shifts": "The blank only adds HfO₂ to HfO₂, which should shift nothing, yet its vacuum step lies 0.26 ± 0.05 V from that of the stack with no layer, for an unknown cause. So the zero of these shifts is unsure by about that much, and those from the blank were mostly more negative than the measured ones.", "threshold_shift_of_all_cells_V": {"mean": -1.18, "standard_error": 0.084, "cells": 128, "mean_from_the_stack_with_no_layer": -0.916}, "r2SCAN": {"vacuum_step_hafnia_less_silica_eV": -0.295, "slab_gap_eV": 4.15, "highest_filled_state_shares": {"Si": 0.0, "O": 0.95, "Hf": 0.05, "Ta": 0.0, "Rb": 0.0}, "lowest_empty_state_shares": {"Si": 0.06, "O": 0.36, "Hf": 0.0, "Ta": 0.58, "Rb": 0.01}, "threshold_shift_V": -1.618, "largest_force_left_eV_per_angstrom": 0.387, "dopants": {"Rb": {"effective_coordination_number": 6.1, "oxygen_bond_angstrom": 2.917, "share_of_its_oxygens_on_Si": 0.45, "share_of_its_oxygens_on_Hf": 0.5}, "Ta": {"effective_coordination_number": 4.64, "oxygen_bond_angstrom": 1.914, "share_of_its_oxygens_on_Si": 0.5, "share_of_its_oxygens_on_Hf": 0.33}}, "Si_O_Si_bridges": 43, "oxygens_on_one_Si": 10, "O_O_bonds": 0}, "structure_from_the_learned_potentials": {"cell_angstrom": [10.5, 10.5, 30.0], "elements": "Si Si O O O O Si Si O Si Si Si O O Si O O O O O Si Si Si O Si Si O O Si Si O Si O O O O O Si Si O O O O O O O O O O O Si O Si O O O Si O O O Si O O O O O O O O Si Si O O O O O O O O Hf Hf O Hf Hf O O Hf O O Hf Hf O O O Hf O O O O O O O Hf O O Hf Hf Hf Hf O O Hf Hf O O O Hf Hf O O O O O O Hf O O Hf Hf O O O O Hf O O Hf O O O Hf O Hf O O Ta O Ta Rb Rb Ta O O O Rb O O O O O Rb O O Ta", "tags": "01010001011101111101010101100000111011110001101110110101101000011001101012222211222222211221121212121111111222211221222111212212121221111122111111111111111111111111", "positions_angstrom": [[0.085, 1.847, 6.466], [0.982, 8.018, 9.38], [5.733, 1.923, 9.129], [9.746, 3.986, 12.583], [9.48, 2.924, 5.835], [9.494, 8.159, 6.406], [8.336, 3.964, 6.462], [8.853, 9.073, 12.158], [6.788, 7.422, 6.176], [0.623, 3.462, 13.286], [6.859, 1.805, 10.277], [0.396, 0.3, 13.503], [6.843, 3.628, 5.887], [4.371, 7.476, 12.452], [4.606, 6.594, 11.137], [1.934, 3.784, 12.344], [5.889, 5.626, 11.416], [9.166, 9.83, 17.138], [8.656, 5.58, 6.358], [6.46, 1.396, 13.487], [0.212, 9.227, 6.757], [9.809, 4.84, 11.188], [4.4, 2.756, 8.734], [4.476, 3.637, 12.326], [8.275, 7.118, 6.838], [8.827, 7.127, 9.846], [1.093, 8.423, 10.957], [4.267, 8.167, 5.395], [3.259, 9.254, 6.145], [3.869, 7.798, 8.513], [1.657, 8.867, 6.034], [5.261, 3.991, 6.148], [4.76, 10.016, 12.957], [8.555, 5.807, 10.771], [0.515, 5.878, 11.572], [4.216, 2.88, 5.523], [1.861, 10.079, 13.499], [6.259, 0.058, 12.641], [6.025, 4.157, 12.146], [3.452, 3.192, 9.994], [1.594, 2.156, 5.917], [10.28, 0.24, 6.27], [2.362, 7.375, 8.941], [4.737, 7.643, 9.893], [9.845, 10.356, 12.331], [8.092, 7.309, 8.458], [8.365, 1.654, 9.678], [0.649, 1.871, 13.361], [6.845, 3.171, 11.157], [3.715, 9.208, 7.716], [3.221, 4.025, 11.372], [8.574, 8.519, 10.656], [5.203, 6.975, 6.074], [3.324, 5.595, 10.968], [8.313, 3.641, 8.042], [6.49, 0.46, 11.087], [9.224, 0.623, 16.2], [0.012, 2.103, 8.068], [10.344, 6.889, 9.31], [4.516, 6.73, 7.514], [3.172, 1.799, 6.194], [5.078, 5.465, 5.448], [3.427, 1.845, 7.805], [9.757, 7.85, 12.804], [10.041, 3.745, 10.019], [3.462, 0.288, 5.638], [4.916, 3.97, 7.761], [3.0, 2.596, 20.998], [7.44, 9.401, 12.918], [9.313, 2.744, 8.936], [0.707, 7.365, 12.163], [0.502, 9.185, 8.376], [2.695, 7.54, 18.867], [4.343, 4.292, 22.792], [1.866, 2.536, 24.55], [4.675, 6.041, 24.604], [9.925, 2.534, 24.605], [1.866, 6.039, 24.551], [3.622, 9.519, 17.339], [9.302, 6.18, 19.077], [3.232, 9.538, 23.077], [7.115, 9.54, 24.549], [5.82, 7.787, 24.179], [0.568, 4.284, 24.18], [4.342, 0.789, 22.793], [1.815, 7.789, 22.591], [0.568, 7.785, 24.178], [10.206, 0.102, 14.958], [8.255, 2.532, 20.944], [0.571, 0.784, 24.18], [8.483, 9.537, 23.077], [4.227, 6.24, 17.135], [8.218, 6.076, 20.89], [9.595, 0.786, 22.792], [4.3, 2.581, 19.412], [7.065, 7.785, 22.592], [2.984, 4.217, 18.965], [1.866, 9.537, 24.55], [9.862, 1.989, 16.836], [7.117, 6.04, 24.551], [8.154, 0.861, 18.997], [5.697, 9.622, 20.769], [6.912, 4.293, 20.462], [8.366, 4.241, 19.012], [0.454, 2.609, 20.63], [1.445, 7.727, 20.443], [1.652, 4.263, 20.453], [3.231, 6.041, 23.077], [5.818, 0.787, 24.179], [4.674, 9.538, 24.604], [7.113, 2.537, 24.549], [4.208, 9.716, 19.295], [9.432, 9.562, 19.206], [9.926, 6.035, 24.602], [1.815, 4.288, 22.594], [8.011, 7.788, 18.892], [8.482, 2.535, 23.078], [8.482, 6.036, 23.077], [4.672, 2.541, 24.605], [8.209, 9.532, 20.898], [2.919, 9.491, 20.86], [0.038, 7.844, 18.896], [9.593, 4.283, 22.793], [5.41, 0.862, 18.923], [3.232, 2.54, 23.077], [7.065, 0.787, 22.593], [0.315, 3.789, 18.195], [5.817, 4.289, 24.181], [9.496, 2.424, 19.212], [7.062, 4.289, 22.594], [0.399, 5.864, 20.369], [1.815, 0.79, 22.592], [9.593, 7.786, 22.79], [6.728, 7.832, 20.481], [0.424, 9.488, 20.738], [2.948, 6.01, 20.918], [6.834, 0.819, 20.497], [5.72, 2.562, 20.828], [4.344, 7.79, 22.79], [9.925, 9.535, 24.604], [1.528, 0.76, 20.494], [5.724, 6.019, 20.687], [4.289, 5.942, 19.225], [2.921, 0.972, 19.069], [8.284, 3.72, 15.723], [9.986, 4.025, 16.454], [7.767, 1.045, 15.659], [6.838, 2.642, 14.932], [6.358, 9.325, 16.564], [9.622, 7.771, 15.496], [3.341, 8.759, 13.424], [0.184, 0.709, 18.984], [1.565, 7.187, 16.177], [6.615, 4.15, 13.629], [3.677, 4.886, 14.869], [3.867, 8.309, 15.076], [5.344, 2.731, 15.869], [1.875, 7.434, 13.239], [5.493, 4.232, 18.935], [0.656, 4.015, 14.846], [2.292, 1.223, 16.396], [5.222, 7.885, 19.047], [9.524, 5.717, 17.042], [3.077, 7.705, 16.937]]}, "structure_after_r2SCAN": {"cell_angstrom": [10.5, 10.5, 30.0], "elements": "Si Si O O O O Si Si O Si Si Si O O Si O O O O O Si Si Si O Si Si O O Si Si O Si O O O O O Si Si O O O O O O O O O O O Si O Si O O O Si O O O Si O O O O O O O O Si Si O O O O O O O O Hf Hf O Hf Hf O O Hf O O Hf Hf O O O Hf O O O O O O O Hf O O Hf Hf Hf Hf O O Hf Hf O O O Hf Hf O O O O O O Hf O O Hf Hf O O O O Hf O O Hf O O O Hf O Hf O O Ta O Ta Rb Rb Ta O O O Rb O O O O O Rb O O Ta", "tags": "01010001011101111101010101100000111011110001101110110101101000011001101012222211222222211221121212121111111222211221222111212212121221111122111111111111111111111111", "positions_angstrom": [[0.085, 1.847, 6.466], [0.968, 7.999, 9.354], [5.733, 1.923, 9.129], [9.808, 4.053, 12.577], [9.48, 2.924, 5.835], [9.494, 8.159, 6.406], [8.336, 3.964, 6.462], [8.92, 8.992, 12.198], [6.788, 7.422, 6.176], [0.71, 3.466, 13.177], [6.863, 1.831, 10.303], [0.506, 0.342, 13.317], [6.843, 3.628, 5.887], [4.543, 7.55, 12.426], [4.748, 6.594, 11.16], [1.994, 3.86, 12.265], [5.99, 5.608, 11.59], [9.979, 9.726, 17.062], [8.656, 5.58, 6.358], [6.716, 1.266, 13.708], [0.212, 9.227, 6.757], [9.85, 4.843, 11.156], [4.4, 2.756, 8.734], [4.527, 3.633, 12.403], [8.275, 7.118, 6.838], [8.857, 7.09, 9.823], [1.054, 8.436, 10.912], [4.267, 8.167, 5.395], [3.259, 9.254, 6.145], [3.869, 7.798, 8.513], [1.657, 8.867, 6.034], [5.261, 3.991, 6.148], [4.868, 10.102, 12.948], [8.576, 5.77, 10.728], [0.555, 5.903, 11.481], [4.216, 2.88, 5.523], [1.962, 10.122, 13.198], [6.405, 0.052, 12.721], [6.1, 4.112, 12.305], [3.516, 3.199, 10.019], [1.594, 2.156, 5.917], [10.28, 0.24, 6.27], [2.362, 7.375, 8.941], [4.79, 7.618, 9.869], [9.856, 10.313, 12.289], [8.092, 7.309, 8.458], [8.353, 1.67, 9.668], [0.686, 1.888, 13.017], [6.863, 3.176, 11.209], [3.715, 9.208, 7.716], [3.33, 4.053, 11.389], [8.644, 8.443, 10.691], [5.203, 6.975, 6.074], [3.47, 5.608, 10.96], [8.313, 3.641, 8.042], [6.577, 0.515, 11.177], [9.72, 0.578, 16.24], [0.012, 2.103, 8.068], [10.355, 6.852, 9.23], [4.516, 6.73, 7.514], [3.172, 1.799, 6.194], [5.078, 5.465, 5.448], [3.427, 1.845, 7.805], [9.86, 7.816, 12.881], [10.066, 3.729, 10.008], [3.462, 0.288, 5.638], [4.916, 3.97, 7.761], [4.225, 2.489, 20.808], [7.498, 9.307, 12.926], [9.313, 2.744, 8.936], [0.772, 7.361, 12.123], [0.502, 9.185, 8.376], [3.816, 7.276, 18.744], [5.552, 4.188, 22.642], [3.076, 2.432, 24.4], [5.884, 5.938, 24.454], [11.134, 2.43, 24.454], [3.076, 5.935, 24.4], [4.744, 9.237, 17.245], [10.478, 6.081, 18.915], [4.442, 9.434, 22.927], [8.324, 9.436, 24.398], [7.03, 7.684, 24.028], [1.778, 4.18, 24.029], [5.552, 0.686, 22.643], [3.024, 7.685, 22.441], [1.777, 7.681, 24.028], [10.542, 0.192, 14.85], [9.452, 2.493, 20.784], [1.78, 0.681, 24.03], [9.692, 9.433, 22.926], [5.42, 6.214, 16.878], [9.429, 5.915, 20.71], [10.804, 0.682, 22.642], [5.484, 2.488, 19.123], [8.275, 7.681, 22.441], [4.126, 4.141, 18.775], [3.076, 9.433, 24.4], [10.412, 1.948, 16.834], [8.326, 5.936, 24.401], [9.328, 0.746, 18.959], [6.866, 9.512, 20.623], [8.079, 4.184, 20.298], [9.449, 4.11, 18.722], [1.682, 2.541, 20.357], [2.61, 7.638, 20.31], [2.897, 4.178, 20.348], [4.441, 5.937, 22.927], [7.027, 0.684, 24.029], [5.884, 9.434, 24.454], [8.322, 2.433, 24.398], [5.41, 9.637, 19.079], [10.55, 9.464, 19.089], [11.135, 5.931, 24.452], [3.024, 4.184, 22.444], [9.177, 7.683, 18.812], [9.691, 2.431, 22.928], [9.692, 5.932, 22.926], [5.882, 2.437, 24.455], [9.384, 9.409, 20.786], [4.094, 9.374, 20.643], [1.2, 7.762, 18.718], [10.802, 4.18, 22.643], [6.603, 0.758, 18.771], [4.442, 2.436, 22.926], [8.274, 0.683, 22.442], [1.207, 3.824, 17.819], [7.027, 4.185, 24.03], [10.648, 2.321, 19.035], [8.272, 4.185, 22.444], [1.606, 5.747, 20.18], [3.024, 0.686, 22.442], [10.803, 7.683, 22.64], [7.892, 7.732, 20.369], [1.592, 9.408, 20.58], [4.166, 5.904, 20.794], [7.967, 0.727, 20.379], [6.886, 2.487, 20.609], [5.553, 7.686, 22.64], [11.134, 9.431, 24.453], [2.718, 0.664, 20.304], [6.901, 5.903, 20.58], [5.48, 5.854, 19.102], [4.091, 0.862, 18.864], [8.618, 3.611, 15.773], [10.383, 4.034, 16.442], [8.198, 0.935, 15.846], [7.166, 2.489, 15.173], [7.685, 7.987, 16.36], [11.141, 7.878, 15.486], [3.442, 8.835, 13.289], [1.359, 0.595, 18.762], [2.625, 6.445, 16.307], [6.679, 3.956, 13.794], [3.834, 4.241, 15.36], [3.74, 8.527, 15.026], [5.8, 2.511, 16.333], [2.006, 7.43, 13.119], [6.664, 4.186, 18.762], [0.855, 3.929, 14.736], [3.056, 0.747, 16.34], [6.397, 7.745, 18.926], [10.103, 5.828, 16.831], [4.042, 7.426, 16.821]]}, "run_times": ["melt and quench of 2 cells with the learned potential PET-MAD, 64 runs (164 atoms): 2,657 to 6,683 s each on 4 vCPUs (AMD EPYC, Intel Xeon).", "r²SCAN relaxation, 128 runs (164 atoms): 102 to 1,099 s each on 16 vCPUs (AMD EPYC, Intel Xeon).", "HSE06 single point, 4 runs (164 atoms): 450 to 1,037 s each on 16 vCPUs (AMD EPYC, Intel Xeon)."]}